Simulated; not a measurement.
{"formula": "C18H14ClNO3", "space_group": "P2_1", "property": "spin–orbit splittings at the band edges", "method": {"name": "r²SCAN with spin–orbit coupling", "program": "dft", "known_error": "In our tests on 11 semiconductors with no atom heavier than tellurium, r²SCAN's split-off energies were typically 5% under the measured ones (in Carrier and Wei, arXiv:cond-mat/0403409), while its gaps are usually too narrow, and its spin splittings have had only one test against measurement (Sakano et al., arXiv:1205.3005)."}, "notes": ["The bands, and so the gap, were made self-consistent with spin–orbit coupling, with no atom moved.", "Coordinates of k are in the reciprocal axes of the conventional cell.", "The remaining notes are on the crystal's structure and ground state.", "In a crystal of molecules, the gap in r²SCAN+rVV10 was typically 35 to 45% narrower than by G₀W₀ in our tests."], "values": {"r²SCAN_gap_without_the_coupling_eV": 3.56, "r²SCAN_gap_with_the_coupling_eV": 3.56, "valence_top_at": "zone-boundary point k = (0.5, 0, −0.5)", "conduction_bottom_at": "near k = (0.5, 0.3, −0.01)", "valence_spin_splitting_meV": 0, "valence_spin_splitting_coefficient_α_eV_Å": "under 0.05", "conduction_spin_splitting_meV": 0}, "structure": {"cell": {"a": 9.716, "b": 6.52, "c": 11.395, "beta": 93.08}, "sites": [["C", "2a", 0.0142, -0.0158, 0.3766], ["C", "2a", 0.0299, 0.3405, 0.3241], ["C", "2a", 0.1129, 0.8563, 0.6771], ["C", "2a", 0.0951, 0.1541, 0.351], ["C", "2a", 0.1285, 0.5, 0.6256], ["C", "2a", 0.1114, 0.8637, -0.0244], ["C", "2a", 0.1926, 0.686, 0.6527], ["C", "2a", 0.2273, 0.9089, 0.1736], ["C", "2a", 0.2448, 0.2804, 0.9386], ["C", "2a", 0.2502, 0.1448, 0.3543], ["C", "2a", 0.2495, 0.1708, 0.0428], ["C", "2a", 0.3196, -0.0052, 0.4413], ["C", "2a", 0.3145, 0.0781, 0.2374], ["C", "2a", 0.3249, 0.4579, 0.9355], ["C", "2a", 0.3273, 0.2349, 0.1431], ["C", "2a", 0.4047, 0.5243, 0.033], ["C", "2a", 0.4049, 0.4114, 0.1372], ["C", "2a", 0.455, 0.9493, 0.3903], ["H", "2a", 0.0169, 0.9418, 0.9446], ["H", "2a", 0.0617, 0.8383, 0.3994], ["H", "2a", 0.0861, 0.7173, 0.0146], ["H", "2a", 0.0917, 0.4739, 0.3052], ["H", "2a", 0.1621, 1.0029, 0.6962], ["H", "2a", 0.1744, 0.8372, 0.9007], ["H", "2a", 0.1909, 0.3688, 0.6043], ["H", "2a", 0.1837, 0.2299, 0.8616], ["H", "2a", 0.2645, 0.8492, 0.4455], ["H", "2a", 0.3038, 0.6974, 0.653], ["H", "2a", 0.2909, 0.298, 0.3743], ["H", "2a", 0.3264, 0.5443, 0.8544], ["H", "2a", 0.3351, 0.0567, 0.5296], ["H", "2a", 0.4662, 0.6624, 0.0297], ["O", "2a", 0.1988, 0.7427, 0.2136], ["O", "2a", 0.441, 0.3806, 0.5631], ["O", "2a", 0.448, 0.996, 0.2736], ["N", "2a", 0.1872, 0.9822, 0.0644], ["Cl", "2a", 0.4947, 0.9934, 0.742]], "relaxed_in": "r²SCAN+rVV10", "starting_structure": "a measured one from the Crystallography Open Database"}, "ground_state": {"method": "r²SCAN+rVV10", "program": "dft", "energy_above_hull_meV_per_atom": 234, "magnetic_order": "none"}, "notes_on_the_results": {"notes": ["Without the coupling, neither edge is a threefold level that lies clear of the other bands, so no split-off energy is given.", "Spins at the valence edge: the band's two branches lie within 1 meV of each other. Near the zone-boundary point k = (0.5, 0, −0.5) they have no splitting that is linear in k, or one with a coefficient under 0.05 eV Å.", "Spins at the conduction edge: the band's two branches lie within 1 meV of each other. The edge lies 0.191 Å⁻¹ from the zone-boundary point k = (0.5, 0.5, 0), where time reversal makes them meet, and 29 meV lower than the band there. That is more than the splitting, so the edge has been moved by something else, and no linear coefficient describes it.", "The remaining notes are on the crystal's structure and ground state.", "Its volume ends 8% smaller than in the measured structure from which it began. The calculation leaves out thermal and zero-point expansion."]}, "run_times": {"this_property": ["r²SCAN single point, 2 runs (74 atoms): 9 s (18 k-points) and 24 s (60 k-points) on 16 vCPUs (AMD EPYC).", "r²SCAN single point with band energies, 2 runs (74 atoms, 18 k-points): 28 s (bands at 46 k-points) and 2.1 min (bands at 37 k-points) on 16 vCPUs.", "r²SCAN+SOC single point with band energies (74 atoms, 18 k-points, with a search for the band edges over many further k-points): 2.9 min on 16 vCPUs (AMD EPYC).", "Together these used 97 vCPU-minutes."]}}